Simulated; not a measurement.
{"formula": "Be2SnGeAs4", "space_group": "I-4", "property": "infrared spectrum", "method": {"name": "r²SCAN, from the harmonic vibrations at Γ and the Born charges", "program": "dft", "known_error": "In our tests of r²SCAN on 200 measured infrared and Raman lines of 41 crystals, half of the frequencies were within 1.6% and nine in ten within 7%, soft ones worst, but no intensity was compared with a measurement."}, "notes": ["By symmetry, the optical modes are 3A, seen in Raman spectra alone; and 6B + 6E, seen in both Raman and infrared spectra.", "Only a few kinds of bond are examined in naming a mode's motion, so it may also stretch others.", "The lines are at their harmonic, transverse frequencies. Stability away from Γ wasn't calculated. Intensities are areas, averaged over directions and for a mole of the formula as it's written. A relative one has the largest as 100, and is null where symmetry forbids the line. Brackets give the direction of the field that is absorbed. Only the main shares of the kinetic energy are given.", "The values leave out spin–orbit coupling.", "The remaining notes are on the crystal's structure and ground state.", "With spin–orbit coupling a gap in r²SCAN is usually too narrow, so it needn't be nearer the real one than the gap without."], "values": {"infrared_active_lines": 12, "strongest_line_cm-1": 497, "its_intensity_km_per_mol": 525, "total_intensity_km_per_mol": 1553, "highest_polar_longitudinal_frequency_cm-1": 546, "lines": [{"frequency_cm-1": 92, "symmetry": "E (⊥ c)", "relative_intensity": 1, "raman_active": true, "kinetic_energy": "As 49%, Sn 31%, Ge 18%"}, {"frequency_cm-1": 122, "symmetry": "B (∥ c)", "relative_intensity": 5, "raman_active": true, "kinetic_energy": "As 47%, Sn 45%"}, {"frequency_cm-1": 142, "symmetry": "B (∥ c)", "relative_intensity": 5, "raman_active": true, "kinetic_energy": "As 64%, Ge 30%"}, {"frequency_cm-1": 145, "symmetry": "E (⊥ c)", "relative_intensity": 7, "raman_active": true, "kinetic_energy": "As 84%"}, {"frequency_cm-1": 187, "symmetry": "A", "relative_intensity": null, "raman_active": true, "kinetic_energy": "As 100%"}, {"frequency_cm-1": 197, "symmetry": "A", "relative_intensity": null, "raman_active": true, "kinetic_energy": "As 100%"}, {"frequency_cm-1": 219, "symmetry": "A", "relative_intensity": null, "raman_active": true, "kinetic_energy": "As 100%"}, {"frequency_cm-1": 236, "symmetry": "E (⊥ c)", "relative_intensity": 10, "raman_active": true, "kinetic_energy": "As 56%, Sn 41%"}, {"frequency_cm-1": 244, "symmetry": "B (∥ c)", "relative_intensity": 3, "raman_active": true, "kinetic_energy": "As 65%, Sn 30%"}, {"frequency_cm-1": 256, "symmetry": "B (∥ c)", "relative_intensity": 11, "raman_active": true, "kinetic_energy": "As 52%, Ge 47%"}, {"frequency_cm-1": 258, "symmetry": "E (⊥ c)", "relative_intensity": 31, "raman_active": true, "kinetic_energy": "Ge 58%, As 39%"}, {"frequency_cm-1": 455, "symmetry": "E (⊥ c)", "relative_intensity": 39, "raman_active": true, "kinetic_energy": "Be 96%", "motion": "stretches Be–As"}, {"frequency_cm-1": 497, "symmetry": "E (⊥ c)", "relative_intensity": 100, "raman_active": true, "kinetic_energy": "Be 92%", "motion": "stretches Be–As"}, {"frequency_cm-1": 507, "symmetry": "B (∥ c)", "relative_intensity": 43, "raman_active": true, "kinetic_energy": "Be 92%", "motion": "stretches Be–As"}, {"frequency_cm-1": 540, "symmetry": "B (∥ c)", "relative_intensity": 40, "raman_active": true, "kinetic_energy": "Be 94%", "motion": "stretches Be–As"}]}, "structure": {"cell": {"a": 5.509, "c": 11.079}, "sites": [["Be", "2a", 0, 0, 0], ["Be", "2c", 0, 0.5, 0.25], ["Sn", "2b", 0, 0, 0.5], ["Ge", "2d", 0, 0.5, 0.75], ["As", "8g", 0.21, 0.2363, 0.1298]], "relaxed_in": "r²SCAN", "starting_structure": "a calculated one from the Open Quantum Materials Database"}, "ground_state": {"method": "r²SCAN", "program": "dft", "energy_above_hull_meV_per_atom": 11, "magnetic_order": "none"}, "notes_on_the_results": {"notes": ["The Born charges, as means over directions and each element's atoms, are 1.10 for Be, 2.17 for Sn, 1.91 for Ge and −1.57 for As. A line's dipole needn't follow from the mean Born charges, since their principal values run from −2.05 to −1.23 for As.", "The remaining notes are on the crystal's structure and ground state.", "At its size, the gap in r²SCAN is typically 20 to 40% too narrow, by our tests, and can be under half the real one."]}, "run_times": {"this_property": ["r²SCAN DFPT Γ-point phonons, permittivity and Born charges with their ground state (8 atoms, 128 k-points, 432-point k-mesh for the density and further k-points of its own for the field's response): 59 s on 16 vCPUs (AMD EPYC)."]}}